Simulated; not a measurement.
{"formula": "Tb3Cu3Sb4", "space_group": "I-43d", "property": "self-trapping of a carrier as a small polaron", "of": {"carrier": "electron"}, "method": {"name": "r²SCAN supercell at one k-point, searched from several distortions in PBEsol, with the carrier's self-interaction avoided by taking its energy from an orbital of the distorted, neutral cell and its forces from a run with a twentieth of it", "program": "VASP 6.6.1, with our DFT code for the permittivities", "known_error": "In 34 cases in oxides and halides, of which only three were free holes, it agreed with measurement on whether a carrier traps itself."}, "notes": ["A starting distortion around a single atom was calculated for Tb and Cu, and for no other element. The 4f shell of Tb is frozen, so the electron can't go into it here. If it does in the real crystal, it is trapped more deeply.", "The values leave out spin–orbit coupling.", "The remaining notes are on the crystal's structure and ground state.", "Tb is calculated as trivalent, with its 4f electrons held in the core, so their moment and levels are left out. Its PAW file is pslibrary's, regenerated with an added f projector that was set by agreement with VASP.", "With spin–orbit coupling a gap in r²SCAN is usually too narrow, so it needn't be nearer the real one than the gap without.", "The ground state's values with spin–orbit coupling are our DFT code's without it, plus the changes that VASP finds in r²SCAN, since our DFT code can't add it with our PAW files that hold 4f electrons in the core."], "caution": "The crystal's structure or ground state is in some doubt; see the notes after the results.", "structure": {"cell": {"a": 9.564}, "sites": [["Tb", "12a", 0.375, 0, 0.25], ["Cu", "12b", 0.875, 0, 0.25], ["Sb", "16c", 0.0787, 0.0787, 0.0787]], "relaxed_in": "r²SCAN", "starting_structure": "a calculated one from the Materials Project"}, "values": {"trapping_energy_eV": 0.0}, "ground_state": {"method": "r²SCAN", "program": "our DFT code", "energy_above_hull_meV_per_atom": 0, "magnetic_order_without_4f_moments": "none"}, "notes_on_the_results": {"notes": ["The supercell has 60 atoms, and its images lie 9.6 Å apart. In that cell, at one mean-value k-point, away from Γ, VASP relaxed two starting distortions with PBEsol, in which none bound the electron, and then the likeliest of them with r²SCAN. In r²SCAN, at that k-point, the undistorted cell's lowest empty orbital is 60% on Tb, 26% on Cu and 15% on Sb, counting only what lies within spheres about the atoms, which would miss much of it if it is s-like.", "No self-trapped electron was found. From the likeliest starting structure it spread too far to count as localised in both functionals, even when the forces that it exerts on the atoms were artificially increased. So the trapping energy is given as 0. A large polaron, wider than the cell, isn't ruled out.", "The remaining notes are on the crystal's structure and ground state.", "The ground state's band edges weren't searched for again with spin–orbit coupling, so its gap with that may be too wide.", "Without spin–orbit coupling, a narrow gap in r²SCAN of a compound of Sb, Te, Hg or Tl can be too wide as well as too narrow."]}, "run_times": {"this_property": ["Our DFT code, r²SCAN single point (20 atoms, 3×3×3 k-mesh): 27 s on 4 vCPUs (Intel Xeon).", "Our DFT code, r²SCAN DFPT permittivity and Born charges with their ground state (20 atoms, 3×3×3 k-mesh): 4.4 min on 16 vCPUs (AMD EPYC).", "Our DFT code, r²SCAN DFPT Γ-point phonons with their ground state (20 atoms, 3×3×3 k-mesh): 13 min on 16 vCPUs (AMD EPYC)."]}}